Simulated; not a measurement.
{"formula": "MnZrF6", "space_group": "Fm-3m", "property": "orbital make-up of the electronic states", "method": {"name": "r²SCAN+U (U = 1.7 eV on Mn), with Löwdin's projections of the states", "program": "our DFT code", "known_error": "In our tests on eleven compounds of Cr to Ni, VASP's U, which acts on other orbitals than our DFT code's, gave the d states 1 to 9 points more of the valence edge, in one made the lowest empty state another band's, and moved the d states' centre up by up to 0.4 eV and the anion's p down by up to 0.6 in the five where those were compared, while another choice of orbitals often changes a share by 10 to 60% of itself."}, "notes": ["Our DFT code projects the states on free atoms' orbitals, made orthogonal by Löwdin's method, and our own script averages over energy, so counts and shares are approximate.", "A shell's centre is the mean energy of the middle 80% of its filled states, over all its element's atoms, and its marks are the means around their 10% and 90% points. Its count includes its share of the bonds, so a formally empty shell has one too.", "What a shell has below the lowest energy that is counted, as in the 2s bands of N, O and F, is left out, so its count can be short.", "Energies are from the valence-band top, and states are counted down to −12 eV. A shell may have gaps between its marks, so its centre is a mean and needn't be a level. Weight in a distant band can pull a mark far out, and the centre too.", "The U lowers the filled states of the shell that it acts on and raises the empty ones, so these figures depend on its size.", "The shares of the highest filled and the lowest empty state are means over any states that are degenerate with them. Those within 0.3 eV can differ, since a flatter band nearby can outweigh that state.", "The rest of the states lies in shells that aren't named, such as most elements' outer s, or in no orbital, as between the atoms. Most metals' empty p shells aren't projected on, so their neighbours' counts and shares take in part of that weight.", "The remaining notes are on the crystal's structure and ground state.", "In our tests on five chlorides and bromides, the gap in r²SCAN with a U was up to 1.5 eV too narrow. We have tested no fluoride, whose gap may be several eV too narrow.", "r²SCAN+U can choose the wrong magnetic order, or give one to a crystal that really has none."], "structure": {"cell": {"a": 8.249}, "sites": [["Mn", "4a", 0, 0, 0], ["Zr", "4b", 0.5, 0.5, 0.5], ["F", "24e", 0.2559, 0, 0]], "relaxed_in": "r²SCAN+U (U = 1.7 eV on Mn)", "starting_structure": "a calculated one from the Materials Project"}, "values": {"filled_shells": {"Mn 3d": {"electrons_per_atom": 5.1, "centre_eV": -1.31, "lower_mark_eV": -4.8, "upper_mark_eV": 0.0}, "Zr 4d": {"electrons_per_atom": 1.5, "centre_eV": -5.12, "lower_mark_eV": -6.2, "upper_mark_eV": -3.9}, "F 2p": {"electrons_per_atom": 5.6, "centre_eV": -4.14, "lower_mark_eV": -5.7, "upper_mark_eV": -3.1}}, "shares_within_0.3_eV_of_the_valence_band_top_percent": {"Mn 3d": 75, "F 2p": 20, "Zr 4d": 1, "the rest": 3}, "shares_within_0.3_eV_of_the_conduction_band_bottom_percent": {"Zr 4d": 79, "F 2p": 14, "Mn 3d": 3, "the rest": 4}, "shares_of_the_highest_filled_state_percent": {"Mn 3d": 75, "F 2p": 21, "the rest": 3}, "shares_of_the_lowest_empty_state_percent": {"Zr 4d": 73, "F 2p": 11, "Mn 3d": 10, "the rest": 6}}, "ground_state": {"method": "r²SCAN+U", "program": "our DFT code", "energy_above_hull_meV_per_atom": 17, "magnetic_order": "antiferromagnetic"}, "notes_on_the_results": {"notes": ["The remaining notes are on the crystal's structure and ground state.", "The crystal lies 17 meV per atom above another structure of this formula, one from our own calculations in space group C2/m."]}, "run_times": {"this_property": ["Our DFT code, r²SCAN+U single point with density of states (16 atoms, 5×5×5 k-mesh, 11×11×11 k-mesh for the density of states, spin-polarised): 45 s on 16 vCPUs (AMD EPYC)."]}}